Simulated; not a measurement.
{"formula": "AcCo2O6", "space_group": "C2/m", "property": "orbital make-up of the electronic states", "method": {"name": "r²SCAN+U (U = 2.3 eV on Co), with Löwdin's projections of the states", "program": "our DFT code", "known_error": "In our tests on eleven compounds of Cr to Ni, VASP's U, which acts on other orbitals than our DFT code's, gave the d states 1 to 9 points more of the valence edge, in one made the lowest empty state another band's, and moved the d states' centre up by up to 0.4 eV and the anion's p down by up to 0.6 in the five where those were compared, while another choice of orbitals often changes a share by 10 to 60% of itself."}, "notes": ["Our DFT code projects the states on free atoms' orbitals, made orthogonal by Löwdin's method, and our own script averages over energy, so counts and shares are approximate.", "A shell's centre is the mean energy of the middle 80% of its filled states, over all its element's atoms, and its marks are the means around their 10% and 90% points. Its count includes its share of the bonds, so a formally empty shell has one too.", "What a shell has below the lowest energy that is counted, as in the 2s bands of N, O and F, is left out, so its count can be short.", "Energies are from the valence-band top, and states are counted down to −12 eV. A shell may have gaps between its marks, so its centre is a mean and needn't be a level. Weight in a distant band can pull a mark far out, and the centre too.", "The U lowers the filled states of the shell that it acts on and raises the empty ones, so these figures depend on its size.", "The shares of the highest filled and the lowest empty state are means over any states that are degenerate with them. Those within 0.3 eV can differ, since a flatter band nearby can outweigh that state.", "The rest of the states lies in shells that aren't named, such as most elements' outer s, or in no orbital, as between the atoms. Most metals' empty p shells aren't projected on, so their neighbours' counts and shares take in part of that weight.", "The d shell of Ac is wide enough to take in part of the neighbours' states, so its weight in the filled states can be too high.", "The f shell of Ac is empty in the free atom, so its count is mixed in from other states, and its weight in the filled states depends much on the projection.", "The values leave out spin–orbit coupling.", "The remaining notes are on the crystal's structure and ground state.", "In our tests on oxides, the gap in r²SCAN with a U missed measured ones by 0.5 eV on average, and was about as often too wide as too narrow.", "r²SCAN+U can choose the wrong magnetic order, or give one to a crystal that really has none.", "With a U, an order of the d orbitals can distort a crystal far more than it really does."], "caution": "The crystal's structure or ground state is in some doubt; see the notes after the results.", "structure": {"cell": {"a": 4.931, "b": 8.468, "c": 5.328, "beta": 90.83}, "sites": [["Co", "4g", 0, 0.3307, 0], ["Ac", "2c", 0, 0, 0.5], ["O", "4i", 0.3887, 0, 0.8051], ["O", "8j", 0.1948, 0.1959, 0.1982]], "relaxed_in": "r²SCAN+U (U = 2.3 eV on Co)", "starting_structure": "a calculated one from the Alexandria database"}, "values": {"filled_shells": {"Co 3d": {"electrons_per_atom": 6.8, "centre_eV": -3.81, "lower_mark_eV": -6.0, "upper_mark_eV": -0.8}, "Ac 6d": {"electrons_per_atom": 0.9, "centre_eV": -3.03, "lower_mark_eV": -5.6, "upper_mark_eV": -0.9}, "Ac 5f": {"electrons_per_atom": 0.4, "centre_eV": -2.4, "lower_mark_eV": -5.1, "upper_mark_eV": -0.4}, "O 2p": {"electrons_per_atom": 4.7, "centre_eV": -2.61, "lower_mark_eV": -5.3, "upper_mark_eV": -0.6}}, "shares_within_0.3_eV_of_the_valence_band_top_percent": {"O 2p": 68, "Co 3d": 28, "Ac 5f": 1, "Ac 6d": 1, "the rest": 2}, "shares_within_0.3_eV_of_the_conduction_band_bottom_percent": {"Co 3d": 60, "O 2p": 36, "Ac 6d": 1, "Ac 5f": 1, "the rest": 2}, "shares_of_the_highest_filled_state_percent": {"O 2p": 71, "Co 3d": 26, "Ac 5f": 1, "the rest": 2}, "shares_of_the_lowest_empty_state_percent": {"Co 3d": 57, "O 2p": 37, "Ac 6d": 2, "Ac 5f": 1, "the rest": 3}}, "ground_state": {"method": "r²SCAN+U", "program": "our DFT code", "energy_above_hull_meV_per_atom": 102, "magnetic_order": "antiferromagnetic"}, "notes_on_the_results": {"notes": ["The remaining notes are on the crystal's structure and ground state.", "The crystal's relaxation began in space group P-31m with 9 atoms in the primitive cell, and didn't keep that symmetry.", "The electrons with a U may settle in several states, and this is the lowest that a search found in this cell."]}, "run_times": {"this_property": ["Our DFT code, r²SCAN+U single point with density of states (18 atoms, 147 k-points, 1,014-point k-mesh for the density of states, spin-polarised): 3.4 min on 16 vCPUs (Intel Xeon)."]}}